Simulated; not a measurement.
{"formula": "RbPb2PuBr8", "space_group": "P2/m", "property": "effective masses", "method": {"name": "r²SCAN+rVV10 without spin–orbit coupling or phonons, as the bare bands' conductivity masses, averaged over each edge's carriers at 300 K", "program": "The DFT code and BoltzTraP2 26.3.1"}, "notes": ["A carrier's mass is the harmonic mean over directions.", "The distance to the next band is the least at one k-point, among the states within 0.1 eV of the edge.", "A density-of-states mass is that of one band with both spins which would hold as many carriers.", "The moments are held in their order, which a real crystal may have lost at 300 K. Another order, even of nearly the same energy, can halve or double a heavy mass.", "Values are capped at 50 mₑ. A heavier mass is only rough, and the interpolation's noise can make it far too light.", "In reality an actinide's 5f bands are much changed by spin–orbit coupling and by correlation, which are left out, so the figures for any edge that is made of them are only a rough guide.", "Coordinates of k are in the reciprocal axes of the conventional cell.", "The remaining notes are on the crystal's structure and ground state.", "A partly filled 5f shell has several states in r²SCAN, and a calculation can end in one that is up to 0.1 eV per atom above the lowest, with another gap and another ranking of the magnetic orders.", "r²SCAN puts the filled 5f levels of plutonium too high and the empty ones too low, so the real gap may be much wider than r²SCAN's, as it was by 1.5 to 2 eV in our tests of three dioxides.", "With spin–orbit coupling a gap in r²SCAN+rVV10 is usually too narrow, so it needn't be nearer the real one than the gap without.", "r²SCAN+rVV10 can choose the wrong magnetic order, or give one to a crystal that really has none."], "caution": "Some of these results are doubtful; see the notes after them.", "values": {"electron_mass_mₑ": 12, "electron_masses_by_direction_mₑ": {"along [101]": 4.3, "along [10−1]": "over 50", "along b": "over 50"}, "electron_density_of_states_mass_mₑ": 7.6, "effective_density_of_conduction_states_at_300_K_per_cm3": 5.2e+20, "conduction_bottom_at": "zone-boundary point k = (0.5, 0.5, −0.5)", "distance_to_the_next_conduction_band_of_its_spin_eV": 0.0, "distance_to_the_conduction_bottom_of_the_other_spin_eV": 1.22, "hole_mass_mₑ": "over 50", "hole_masses_by_direction_mₑ": {"at 8° from c": "over 50", "at 8° from the normal to the bc plane": "over 50", "along b": "over 50"}, "hole_density_of_states_mass_mₑ": 13, "effective_density_of_valence_states_at_300_K_per_cm3": 1.1e+21, "valence_top_at": "zone-boundary point k = (0, 0.5, 0)", "distance_to_the_next_valence_band_of_its_spin_eV": 0.17, "distance_to_the_valence_top_of_the_other_spin_eV": 1.19}, "structure": {"cell": {"a": 6.926, "b": 9.197, "c": 7.041, "beta": 90.92}, "sites": [["Rb", "1a", 0, 0, 0], ["Pb", "2l", 0.5, 0.2488, 0.5], ["Pu", "1b", 0, 0.5, 0], ["Br", "2m", 0.2573, 0, 0.6106], ["Br", "2n", 0.2341, 0.5, 0.6586], ["Br", "4o", 0.2605, 0.2826, 0.1403]], "relaxed_in": "r²SCAN+rVV10", "starting_structure": "a calculated one from the Alexandria database"}, "ground_state": {"method": "r²SCAN+rVV10", "program": "dft", "energy_above_hull_meV_per_atom": 76, "magnetic_order": "ferromagnetic", "kind_of_order_is_decided_in_this_method": false}, "notes_on_the_results": {"notes": ["Electrons, whose edge lies at the zone-boundary point k = (0.5, 0.5, −0.5): 4.28 mₑ along [101], 56 along [10−1] and 160 along b, with a harmonic mean of 11.7. Their density-of-states mass, that of one band with both spins which would hold as many carriers as all their valleys do, is 7.59 mₑ. At the edge's own wavevector, the next band of its spin lies 0.07 eV higher. Among the states within 0.1 eV of the edge, that vertical distance falls to zero. The other spin's edge lies about 1.22 eV higher.", "Holes, whose edge lies at the zone-boundary point k = (0, 0.5, 0): 65 mₑ at 8° from c, 210 at 8° from the normal to the bc plane and 3900 along b, with a harmonic mean of 150. Their density-of-states mass, that of one band with both spins which would hold as many carriers as all their valleys do, is 12.7 mₑ. At the edge's own wavevector, the next band of its spin lies 0.22 eV lower. Among the states within 0.1 eV of the edge, that vertical distance falls to about 0.17 eV. The other spin's edge lies about 1.19 eV lower.", "HSE06 puts the valence top at zone-boundary point k = (0.5, 0.5, 0), so the holes' masses may differ from these.", "The gap of these bands, 0.95 eV, is well under HSE06's, 3.29, so their edges may be other states than the real ones, or have other shapes.", "The remaining notes are on the crystal's structure and ground state.", "The ground state's moments on plutonium are the spins alone, without the orbital moments that spin–orbit coupling brings. The real moments on plutonium, and their order, may be quite different, or they may vanish.", "The magnetic order is undecided, since the lowest states are too close to rank with confidence."], "on_the_method": {"known_error": "We have no test on magnets or on bands as narrow as its electrons' and holes', whose masses depend strongly on the functional, and whose real carriers often hop as small polarons."}}, "run_times": {"this_property": ["r²SCAN+rVV10 single point with band energies, 5 runs (12 atoms, 96 k-points, spin-polarised): from 1.7 min (bands at 40 k-points) to 2.8 min (bands at 237 k-points) on 16 vCPUs (Intel Xeon), summing to 11 min.", "BoltzTraP2, band interpolation and Boltzmann transport (12 atoms, 5 bands, 268 irreducible k-points): 2 s on 4 vCPUs (AMD EPYC).", "Together these used 3.0 vCPU-hours."]}}